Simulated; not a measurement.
{"material": "MgNiGe", "structure_type": "space group Pnma", "space_group": "Pnma (62)", "method": "Plane-wave PAW DFT, on a perfect, fully ordered crystal. r²SCAN, PBEsol and RPBE each relaxed it at 0 K within its space group, and searched its primitive cell for a lower electronic or magnetic state. Each keeps its own lattice. The main method is r²SCAN, whose lattice and moments any further method takes, with no such search. Spin–orbit coupling is left out unless it's named. The linearised Boltzmann equation was solved with harmonic phonons and their couplings from density-functional perturbation theory. It leaves out thermal expansion, anharmonicity, defects, and scattering by other electrons or by spins. A mean resistivity is that of the mean conductivity. A mean free path is the Fermi surface's ρλ over the resistivity, unless it's weighted by the current.", "lab_check": "This method missed its lab check. At room temperature the main method differed from the measured phonon-limited resistivities of 10 compounds by a factor of 1.6 on average (7 too low). Studies of one compound can differ by 70%. It differed from 16 less certain values, most of which include defects' resistance, by a factor of 1.9 on average (15 too low).", "conventional_cell_by_method": {"r²SCAN": {"a_A": 6.4509, "b_A": 4.0431, "c_A": 6.8792}, "PBEsol": {"a_A": 6.4298, "b_A": 4.049, "c_A": 6.8455}, "RPBE": {"a_A": 6.565, "b_A": 4.1354, "c_A": 7.0132}}, "primitive_cell_in_r²SCAN": {"vectors_A": [[6.4509, 0.0, 0.0], [0.0, 4.0431, 0.0], [0.0, 0.0, 6.8792]], "fractional_sites": [["Mg", 0.0035, 0.25, 0.1885], ["Mg", 0.4965, 0.75, 0.6885], ["Mg", 0.9965, 0.75, 0.8115], ["Mg", 0.5035, 0.25, 0.3115], ["Ni", 0.3465, 0.25, 0.9446], ["Ni", 0.1535, 0.75, 0.4446], ["Ni", 0.6535, 0.75, 0.0554], ["Ni", 0.8465, 0.25, 0.5554], ["Ge", 0.2095, 0.25, 0.6177], ["Ge", 0.2905, 0.75, 0.1177], ["Ge", 0.7905, 0.75, 0.3823], ["Ge", 0.7095, 0.25, 0.8823]]}, "by_method": {"r²SCAN": {"resistivity_uohm_cm": {"295 K": {"along a": 31.1, "along b": 12.6, "along c": 17.0, "mean": 17.6}, "373 K": {"along a": 40.2, "along b": 16.3, "along c": 22.0, "mean": 22.8}, "673 K": {"along a": 74.7, "along b": 30.0, "along c": 40.3, "mean": 41.9}}, "at_295_K": {"mean_free_path_nm": {"along a": 6.87, "along b": 7.84, "along c": 8.86}, "current_weighted_mean_free_path_nm": {"along a": 8.33, "along b": 9.3, "along c": 11.0}}, "on_the_0_K_Fermi_surface": {"electron_phonon_coupling": 0.348, "transport_coupling": {"along a": 0.346, "along b": 0.354, "along c": 0.31}, "log_mean_phonon_meV": 14.8, "squared_plasma_energy_eV2": {"along a": 12.5, "along b": 31.1, "along c": 20.3}}}, "PBEsol": {"resistivity_uohm_cm": {"295 K": {"along a": 28.6, "along b": 12.4, "along c": 16.5, "mean": 17.0}, "373 K": {"along a": 37.0, "along b": 16.0, "along c": 21.3, "mean": 21.9}, "673 K": {"along a": 69.5, "along b": 29.6, "along c": 39.2, "mean": 40.7}}, "at_295_K": {"mean_free_path_nm": {"along a": 7.13, "along b": 8.13, "along c": 9.29}, "current_weighted_mean_free_path_nm": {"along a": 8.65, "along b": 9.57, "along c": 11.3}}, "on_the_0_K_Fermi_surface": {"electron_phonon_coupling": 0.324, "transport_coupling": {"along a": 0.325, "along b": 0.337, "along c": 0.288}, "log_mean_phonon_meV": 14.1, "squared_plasma_energy_eV2": {"along a": 12.8, "along b": 30.4, "along c": 19.6}}}, "RPBE": {"resistivity_uohm_cm": {"295 K": {"along a": 32.9, "along b": 14.1, "along c": 19.3, "mean": 19.6}, "373 K": {"along a": 42.6, "along b": 18.1, "along c": 24.8, "mean": 25.2}, "673 K": {"along a": 79.4, "along b": 33.5, "along c": 45.5, "mean": 46.6}}, "at_295_K": {"mean_free_path_nm": {"along a": 6.42, "along b": 7.36, "along c": 8.13}, "current_weighted_mean_free_path_nm": {"along a": 7.71, "along b": 8.6, "along c": 9.87}}, "on_the_0_K_Fermi_surface": {"electron_phonon_coupling": 0.345, "transport_coupling": {"along a": 0.346, "along b": 0.356, "along c": 0.308}, "log_mean_phonon_meV": 13.1, "squared_plasma_energy_eV2": {"along a": 12.0, "along b": 28.5, "along c": 18.1}}}}, "mean_resistivity_at_295_K": {"range_across_methods_as_percent_of_their_mean": 14.0, "over_copper's_in_the_same_functional": {"r²SCAN": 10.6, "PBEsol": 10.5, "RPBE": 10.5}}, "convergence_in_r²SCAN_at_295_K": {"meshes": {"electrons": [10, 16, 8], "phonons": [2, 4, 2], "scattering": [12, 16, 8]}, "compared_with": "only a scattering mesh of half the divisions", "largest_change_of_the_resistivity_along_an_axis_percent": 0.6}, "run_times": ["r²SCAN relaxation of the crystal, with a search for lower electronic states, in the DFT code (12 atoms): 495 s on 32 vCPUs (AMD EPYC).", "PBEsol relaxation of the crystal, with a search for lower electronic states, in the DFT code (12 atoms): 139 s on 32 vCPUs (AMD EPYC 9755).", "RPBE relaxation of the crystal, with a search for lower electronic states, in the DFT code (12 atoms): 102 s on 32 vCPUs (AMD EPYC).", "r²SCAN phonons and phonon-limited resistivity, in the DFT code (12 atoms): 2,089 s on 32 vCPUs (AMD EPYC).", "PBEsol phonons and phonon-limited resistivity, in the DFT code (12 atoms): 93 s on one H100.", "RPBE phonons and phonon-limited resistivity, in the DFT code (12 atoms): 121 s on one H100.", "r²SCAN phonons and phonon-limited resistivity, in the DFT code (12 atoms): 155 s on one H100.", "PBEsol phonons and phonon-limited resistivity, in the DFT code (12 atoms): 3,000 s on 32 vCPUs (Intel Xeon).", "RPBE phonons and phonon-limited resistivity, in the DFT code (12 atoms): 2,676 s on 32 vCPUs (AMD EPYC 9755)."]}